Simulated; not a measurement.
{"formula": "Hf2Au", "space_group": "I4/mmm", "property": "surface energy and work function", "of": {"face": "(1 0 1)", "terminations": ["Au, with Hf at 1.05 Å beneath it as cut", "Hf, with Hf at 1.01 Å beneath it as cut"]}, "method": {"name": "r²SCAN on a slab", "program": "dft", "known_error": "In our r²SCAN tests, work functions were 0.2 eV too low on average and up to 0.7 (37 faces of 16 crystals), and five elements' mean surface energies within 21% of measurement; compounds' are untested."}, "notes": ["The surface stress is rough: in our test on one face of a metal, it went from 0.8 to 1.9 N/m with the mesh and the thickness.", "The slab's two sides differ, so its energy and stress are their means, and any pair of numbers is in the order of the terminations.", "The slab is bare and stoichiometric. A learned potential (PET-OMat) chose its cut and starting positions, from which r²SCAN relaxed it, with its middle held. A reconstruction may have been missed, and no other thickness was tried.", "The values leave out spin–orbit coupling."], "values": {"mean_surface_energy_J_per_m2": 2.17, "work_function_eV": [4.28, 3.56], "mean_tensile_surface_stress_averaged_over_directions_N_per_m": 2.0, "outer_atoms_move_out_from_slab_middle_A": [{"Au": -0.11}, {"Hf": -0.13}]}, "structure": {"cell": {"a": 3.228, "c": 11.683}, "sites": [["Hf", "4e", 0, 0, 0.338], ["Au", "2a", 0, 0, 0]], "relaxed_in": "r²SCAN", "starting_structure": "a measured one from the Crystallography Open Database", "slab": {"atoms": 15, "thickness_A": 15.6, "surface_cell": {"a": 3.23, "b": 6.27, "gamma": 104.9}}}, "ground_state": {"method": "r²SCAN", "program": "dft", "energy_above_hull_meV_per_atom": 0, "magnetic_order": "none"}, "notes_on_the_results": {"notes": ["The cut breaks 20.4 Hf–Au (2.97 Å), 20.4 Hf–Hf (3.07 to 3.23 Å) and 5.1 Au–Au (3.23 Å) bonds per nm², for the two new faces together.", "Another cut of this face gives 2.07 J/m²."]}, "run_times": {"this_property": ["The learned potential PET-OMat, first guess at the structure, which DFT may not use (3 atoms): 8 s on 4 vCPUs (Intel Xeon).", "The learned potential PET-OMat, screening and relaxations of candidate slabs, 3 runs (at most 112 atoms): from 21 s (1 face) to 73 s (13 faces) on 16 vCPUs, summing to 1.9 min.", "r²SCAN relaxation in a fixed cell, 4 runs (cell with vacuum): from 29 s (18 atoms, 64 k-points, 4 steps) to 95 s (15 atoms, 72 k-points, 5 steps) on 16 vCPUs (AMD EPYC), summing to 4.0 min.", "r²SCAN single point, 4 runs: from 14 s (6 atoms, 12×12×12 k-mesh) to 83 s (15 atoms, 153 k-points, cell with vacuum) on 16 vCPUs, summing to 3.4 min.", "r²SCAN single point, 3 runs: from 42 s (3 atoms, 3,213 k-points) to 73 s (6 atoms, 1,785 k-points) on 4 vCPUs, summing to 3.1 min.", "r²SCAN single point (18 atoms, 119 k-points, cell with vacuum): 4 s on one H100 GPU.", "Together these used 2.7 vCPU-hours and 4 s of an H100.", "These runs were for 4 cuts of its faces together."]}}